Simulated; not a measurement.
{"formula": "Rb3LiCr2O8", "space_group": "P-3m1", "property": "relaxed structure and formation energy", "method": {"name": "r²SCAN", "program": "dft", "known_error": "On oxides and halides in our tests, it missed measured formation enthalpies by 0.07 eV per atom and volumes by 1% on average. Its competing phases and elements may have used any of our builds. Put on one zero, their energies agreed within 0.13 meV per atom in nine of ten, but about one magnetic run in fifty ended in another state."}, "notes": ["A learned potential took the relaxation's first steps, and DFT finished it. No distortion of lower symmetry was looked for, except any that an order of spins or orbitals brings, so the crystal may be unstable against one.", "The hull is built from a list of measured and predicted phases of these elements, in the same method. Most of those were relaxed by a learned potential and then loosely by DFT, which in a few left the potential's cell as it was.", "In our tests the cohesive energies of 22 transition metals missed by 0.4 eV per atom on average, and a compound carries its elements' errors in proportion.", "A label such as Rb1 counts that element's sites, in the structure's order.", "The formation energy is relative to bcc Rb, bcc Li, antiferromagnetic bcc Cr and O₂ molecules.", "Our list of phases has no other structure of this formula, so none was compared.", "In a chromate or an alkali metal's vanadate, the gap in r²SCAN can be too wide, as four were by 15 to 23% in our tests."], "values": {"formation_energy_eV_per_atom": -2.129, "energy_above_hull_meV_per_atom": 24, "cohesive_energy_eV_per_atom": 4.52, "band_gap_eV": 3.3, "gap_is_direct": true, "least_direct_gap_eV": 3.3, "density_g_per_cm3": 3.63, "volume_Å3_per_atom": 16.18, "magnetic_order": "none", "dimensions_of_bonding": 3, "is_polar": false, "nearest_neighbours_Å": {"Cr–O": 1.62, "Li–O": 2.28, "Rb–O": 2.78}, "neighbours": {"Rb1": "12 O (6 at 3.06 and 6 at 3.38 Å)", "Rb2": "10 O (1 at 2.78, 6 at 2.92 and 3 at 3.12 Å)", "Li": "6 O at 2.28 Å [LiO₆ octahedron]", "Cr": "4 O (1 at 1.62 and 3 at 1.65 Å) [CrO₄ tetrahedron]", "O1": "1 Cr at 1.62 Å and 4 Rb (1 at 2.78 and 3 at 3.38 Å)", "O2": "1 Cr at 1.65 Å, 1 Li at 2.28 Å and 4 Rb (2 at 2.92, 1 at 3.06 and 1 at 3.12 Å)"}, "shortest_distances_of_other_pairs_Å": {"Rb–Cr": 3.28, "Rb–Li": 3.62, "Li–Cr": 3.89}, "lowest_mixture_of_other_formulas": [{"formula": "Rb2CrO4", "space_group": "Pnma", "share_of_atoms": 0.5, "formation_energy_eV_per_atom": -2.148, "structure_is_from": "the Materials Project"}, {"formula": "RbLiCrO4", "space_group": "P31c", "share_of_atoms": 0.5, "formation_energy_eV_per_atom": -2.156, "structure_is_from": "the Materials Project"}], "energy_above_that_mixture_meV_per_atom": 24}, "structure": {"cell": {"a": 5.836, "c": 7.677}, "sites": [["Rb", "1a", 0, 0, 0], ["Rb", "2d", "1/3", "2/3", 0.3271], ["Li", "1b", 0, 0, 0.5], ["Cr", "2d", "1/3", "2/3", 0.7541], ["O", "2d", "1/3", "2/3", 0.9654], ["O", "6i", 0.18, 0.82, 0.6799]], "relaxed_in": "r²SCAN", "before_relaxation": {"source": "a calculated one from the Alexandria database", "space_group": "P-3m1", "cell": {"a": 5.946, "c": 7.823}, "sites": [["Rb", "1a", 0, 0, 0], ["Rb", "2d", "1/3", "2/3", 0.3235], ["Li", "1b", 0, 0, 0.5], ["Cr", "2d", "1/3", "2/3", 0.7521], ["O", "2d", "1/3", "2/3", 0.963], ["O", "6i", 0.1803, 0.8197, 0.6788]]}}, "notes_on_the_results": {"notes": ["Through its 6 O, Li shares corners with 6 Cr. Through its 4 O, Cr shares corners with 3 Li. That count leaves out Rb.", "No moments survive from a start with parallel spins.", "The band gap is direct, at M."]}, "run_times": {"relaxation_and_ground_state": ["The learned potential PET-OMat, first guess at the structure, which DFT may not use (14 atoms): 7 s on 4 vCPUs (AMD EPYC).", "r²SCAN single point, 2 runs (14 atoms): 12 s (240 k-points) and 16 s (48 k-points, spin-polarised) on 4 vCPUs (Intel Xeon).", "r²SCAN relaxation (14 atoms, 48 k-points, 6 steps): 10 s on 4 vCPUs (Intel Xeon).", "r²SCAN single point with band energies, 2 runs (14 atoms, 48 k-points): 7 s (bands at 6 k-points) and 22 s (bands at 38 k-points) on 4 vCPUs (Intel Xeon).", "Together these used 4.9 vCPU-minutes."]}}